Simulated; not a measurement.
{"formula": "Zr4AuZn3", "space_group": "Pmm2", "property": "magnetic moments under pressure", "method": {"name": "r²SCAN, from cells of slightly less and more volume with the shape and atoms relaxed, at 0 K", "program": "dft", "known_error": "In our tests of r²SCAN on three strongly magnetic metals, the net moment's fall with pressure was within 12% of the measured one in two of them, but three times too small in YFe₂, and in 29 crystals whose d ln m/d ln V was 1 or more, another meta-GGA found no magnetic order in half, and typically differed by a factor of two in the rest."}, "notes": ["The values leave out spin–orbit coupling."], "caution": "Some of these results are doubtful; see the notes after them.", "values": {"log_moment_slope_with_log_volume": null, "hydrostatic_bulk_modulus_GPa": 116}, "structure": {"cell": {"a": 3.369, "b": 4.204, "c": 10.838}, "sites": [["Zr", "1a", 0, 0, 0], ["Zr", "1b", 0, 0.5, 0.3138], ["Zr", "1c", 0.5, 0, 0.4912], ["Zr", "1d", 0.5, 0.5, 0.8186], ["Au", "1a", 0, 0, 0.7246], ["Zn", "1b", 0, 0.5, 0.5778], ["Zn", "1c", 0.5, 0, 0.2247], ["Zn", "1d", 0.5, 0.5, 0.0854]], "relaxed_in": "r²SCAN", "starting_structure": "a calculated one from the Alexandria database"}, "ground_state": {"method": "r²SCAN", "program": "dft", "energy_above_hull_meV_per_atom": 51, "magnetic_order": "antiferromagnetic", "kind_of_order_is_decided_in_this_method": false}, "notes_on_the_results": {"notes": ["With 2% less and more volume (steps of 0.02 in ln V), and the shape and atoms relaxed, in the same magnetic order, the pressure changes by +2.42 and −2.23 GPa, which is a bulk modulus of 116 GPa. Each 1% of volume changes a by 0.49%, b by 0.24% and c by 0.27%.", "The integral of the spin density's size, which is 0.12 μB per atom, changes by −3.50% when squeezed and by −47.99% when stretched. Those make no single slope, as where the spin state changes. The squeezed side alone gives a d ln m/d ln V of 1.75 and the stretched side −23.99, and neither counts as a result.", "The remaining notes are on the crystal's structure and ground state.", "The magnetic order is undecided, since the lowest states are too close to rank with confidence. DFT often gives a metal weak moments that the real one lacks, so this one's may not be real.", "Spin–orbit coupling takes the ground state's largest spin moment from 0.22 to 0.15 μB."]}, "run_times": {"this_property": ["r²SCAN relaxation in a fixed cell, 11 runs (16 atoms, 324 k-points, spin-polarised): from 96 s (3 steps) to 3.1 min (4 steps) on 16 vCPUs (AMD EPYC), summing to 24 min."]}}